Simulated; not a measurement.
{"formula": "SrCu7O12", "space_group": "Im-3", "property": "band gap", "method": {"name": "HSE06, without phonons or spin–orbit coupling", "program": "dft", "known_error": "In our tests HSE06 left no gap in two magnets that are measured to have one of about 1 eV or more."}, "notes": ["The calculation keeps the crystal's symmetry, so it could miss a gap that needs orbitals or charges to order, or atoms to pair.", "The remaining notes are on the crystal's structure and ground state.", "Without a U, r²SCAN can turn an insulating oxide or halide with moments into a metal.", "r²SCAN can give a metal moments that are too large, or that the real one lacks, and can choose the wrong order."], "structure": {"cell": {"a": 7.259}, "sites": [["Sr", "2a", 0, 0, 0], ["Cu", "6b", 0, 0.5, 0.5], ["Cu", "8c", 0.25, 0.25, 0.25], ["O", "24g", 0, 0.1752, 0.3157]], "relaxed_in": "r²SCAN", "starting_structure": "a calculated one from the Alexandria database"}, "values": {"band_gap_eV": 0.0, "sizes_of_the_largest_moments_within_atomic_spheres_μB": {"Cu": 0.97}}, "ground_state": {"method": "r²SCAN", "program": "dft", "energy_above_hull_meV_per_atom": 58, "band_gap_eV": 0.0, "magnetic_order": "antiferromagnetic"}, "run_times": {"this_property": ["HSE06 single point with band energies, 2 runs (40 atoms, 54 k-points, bands at 3 k-points, spin-polarised): 4.3 to 16 min each on 32 vCPUs (AMD EPYC).", "PBEsol+U single point, 6 runs (40 atoms, 2×2×2 k-mesh, spin-polarised): 20 to 50 s each on 4 vCPUs, summing to 3.3 min.", "PBEsol+U search for the lowest filling of the orbitals (40 atoms, 2×2×2 k-mesh, spin-polarised, light settings): 70 s on 4 vCPUs (Intel Xeon Platinum 8375C).", "Together these used 11 vCPU-hours."]}}